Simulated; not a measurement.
{"formula": "CsRb(SeH)2", "space_group": "Pm", "property": "Bader charges", "method": {"name": "r²SCAN+rVV10, with Bader's analysis of the density", "program": "our DFT code", "known_error": "In our tests on over 100 crystals, our DFT code's and VASP's mean charges of an element differed by 0.01 e in the median, and by about 0.3 e at most, in perchlorates, where our DFT code's match a calculation with all the electrons."}, "notes": ["A Bader charge is not an oxidation state: in a salt it's usually smaller, and in an alloy it also counts how the atoms share the space.", "Our own script averages the atoms' charges, and gives any maximum of the density on a bond between two like atoms of a non-metal or metalloid to those atoms.", "The remaining notes are on the crystal's structure and ground state.", "The gap in r²SCAN+rVV10 is typically 20 to 30% too narrow, by our tests."], "structure": {"cell": {"a": 4.628, "b": 5.593, "c": 7.26, "beta": 103.45}, "sites": [["Cs", "1a", 0, 0, 0], ["Rb", "1b", 0.4912, 0.5, 0.5119], ["H", "1a", 0.708, 0, 0.3634], ["H", "1b", 0.7975, 0.5, 0.1401], ["Se", "1a", 0.9942, 0, 0.5036], ["Se", "1b", 0.4977, 0.5, 0.0151]], "relaxed_in": "r²SCAN+rVV10", "starting_structure": "a calculated one from the Open Quantum Materials Database"}, "values": {"mean_charges_e": {"Cs": 0.79, "Rb": 0.82, "H": -0.14, "Se": -0.66}, "mean_basin_volumes_Å3": {"Cs": 39.5, "Rb": 31.7, "H": 9.2, "Se": 45.5}}, "ground_state": {"method": "r²SCAN+rVV10", "program": "our DFT code", "energy_above_hull_meV_per_atom": 34, "magnetic_order": "none"}, "run_times": {"this_property": ["Our DFT code, r²SCAN+rVV10 single point with Bader charges (6 atoms, 216 k-points): 23 s on 4 vCPUs (Intel Xeon)."]}}